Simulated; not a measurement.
{"material": "amorphous Ti₇₃Al₂₇ oxide", "family": "amorphous high-κ oxides", "design": {"base": "Ti", "second": "Al", "second_percent": 27, "third": null, "third_percent": 0, "fourth": null, "fourth_percent": 0, "nitrogen": 0}, "nominal_atomic_percent": {"Al": 9.42, "O": 65.1, "Ti": 25.48}, "method": "One cell of this glass, which learned potentials quenched from the melt and DFT then relaxed. One cell's values scatter about the glass's. Springs kept the hot anions from pairing. So fast a quench leaves more disorder than a real glass has, and the composition may really crystallise or unmix. VASP then calculated the cells in r²SCAN+rVV10 at one k-point, without spin. A learned potential proposes how the ions follow a strain or a field, and directions in which it slides are pinned. That can leave one cell's modulus a fifth too high. The moduli are Voigt's averages, an upper bound. Neighbours are counted within 1.32 times the cation's usual distance to its three nearest anions, and their means are over the cations. The mean bond length averages each kind of bond's median. The formation energy is from the elements' crystals and molecules, with no correction. The electrons' responses are plain r²SCAN's. The spectrum is of independent electrons on a finer mesh, with the empty bands raised by HSE06's shift. Tauc's line is fitted where α is 30,000 to 200,000 per cm, and no gap is given where it ends well below the cells' lowest transitions. The index is at 633 nm, from ε∞ in a finite field, with that spectrum's dispersion.", "check_against_measurements": {"summary": "Against measurements on dense films and bulk glasses of oxides and oxynitrides, this method's mean error, and its root-mean-square error in a change, were: density 1% low and 5% (45 cases); Young's modulus 18% low and 21% (29 cases); index 1% high and 3% (34 cases); dielectric constant κ 3% low and 37% (76 cases); Tauc gap 13% low and 23% (31 cases, and 1 with no value). Over amorphous materials of all sorts, they were 1% high and 2% for 50 bond lengths, and 1% high and 13% for 53 coordination numbers. No formation energy or thermal conductivity was compared.", "properties": {"density": {"bar": "met", "least_change_taken_as_resolved": "12%"}, "Young's modulus": {"bar": "missed, with an error in a change of 21% (23% among films), against a bar of 11% and 64% for predicting no change", "least_change_taken_as_resolved": "26%"}, "refractive index": {"bar": "missed, with an error in a change of 4.1% among films, against a bar of 3.5% and 19% for predicting no change", "least_change_taken_as_resolved": "7%"}, "dielectric constant κ": {"bar": "missed, with an error in a change of 37% (45% among films), against a bar of 15% and 90% for predicting no change", "least_change_taken_as_resolved": "57%"}, "Tauc gap": {"bar": "missed, with an error in a change of 23%, against a bar of 9% and 39% for predicting no change", "least_change_taken_as_resolved": "26%"}, "mean bond length": {"bar": "missed, with an error in a change of 2.7% among films, against a bar of 2% and 22% for predicting no change", "least_change_taken_as_resolved": "4%"}, "mean coordination number": {"bar": "missed, with an error in a change of 13% (15% among films), against a bar of 10% and 69% for predicting no change", "least_change_taken_as_resolved": "17%"}}}, "atoms_in_the_cell": {"Al": 10, "O": 67, "Ti": 26}, "density_g_per_cm3": 3.868, "youngs_modulus_gpa": 130.132, "mean_coordination": 5.417, "mean_bond_length_angstrom": 1.921, "formation_energy_ev_per_atom": -3.269, "static_dielectric_constant": 27.033, "refractive_index": 2.288, "tauc_gap_ev": 4.077, "bulk_modulus_gpa": 98.434, "shear_modulus_gpa": 50.846, "electronic_dielectric_constant": 4.95, "hse06_gap_between_levels_at_gamma_ev": 4.186, "failures": [], "structure_from_the_learned_potential": {"cubic_cell_side_angstrom": 10.341, "positions_angstrom": {"Al": [[5.141, 2.21, 0.416], [6.041, 5.961, 2.803], [0.172, 2.057, 3.673], [5.269, 4.927, 0.139], [2.743, 0.838, 8.925], [9.777, 7.927, 0.236], [7.376, 7.937, 4.182], [2.946, 9.051, 6.163], [1.351, 3.56, 1.565], [8.875, 5.075, 9.786]], "O": [[9.844, 6.992, 1.843], [6.822, 1.651, 0.767], [2.203, 10.275, 10.316], [0.113, 5.653, 4.359], [0.951, 2.494, 0.252], [1.752, 2.132, 8.267], [7.616, 3.183, 3.009], [10.074, 6.354, 6.775], [6.574, 9.373, 5.002], [1.569, 5.258, 1.408], [3.078, 7.674, 4.925], [2.422, 6.267, 7.644], [5.682, 7.554, 3.537], [0.133, 4.689, 9.082], [6.831, 7.213, 6.178], [3.716, 5.539, 9.892], [5.828, 4.561, 4.052], [6.867, 1.384, 8.365], [1.184, 4.001, 6.585], [9.585, 0.593, 4.231], [4.429, 8.316, 7.02], [6.278, 0.428, 2.91], [6.856, 8.895, 8.5], [1.168, 0.904, 2.491], [1.717, 2.145, 4.574], [5.282, 0.449, 6.521], [5.933, 6.577, 8.794], [8.016, 4.932, 5.752], [4.698, 5.445, 7.004], [8.465, 6.814, 9.973], [4.968, 3.71, 1.438], [0.996, 7.145, 9.891], [9.135, 2.71, 7.392], [3.131, 4.647, 4.773], [3.806, 9.604, 2.933], [9.835, 0.792, 9.383], [0.974, 8.56, 3.725], [6.333, 3.445, 6.81], [4.513, 2.075, 4.008], [3.693, 8.138, 9.637], [2.941, 0.158, 5.051], [5.731, 9.136, 0.77], [0.417, 0.863, 6.494], [4.127, 5.808, 2.665], [8.708, 3.107, 9.861], [8.311, 10.135, 6.855], [2.904, 7.881, 1.656], [8.164, 9.148, 0.137], [3.663, 2.796, 6.756], [7.225, 1.721, 5.187], [9.862, 8.554, 8.672], [6.162, 6.229, 0.989], [4.062, 1.021, 1.359], [9.028, 0.99, 1.696], [5.866, 3.568, 9.492], [10.203, 3.382, 2.501], [8.566, 4.73, 1.177], [9.453, 3.018, 4.91], [0.108, 9.264, 1.238], [8.046, 8.969, 2.725], [7.764, 6.257, 3.359], [2.718, 2.998, 2.486], [2.775, 0.009, 7.418], [1.262, 8.371, 6.545], [4.356, 1.498, 9.212], [7.816, 4.998, 8.324], [9.116, 8.21, 4.756]], "Ti": [[8.324, 2.723, 1.464], [0.782, 7.202, 7.924], [7.246, 10.254, 1.503], [8.653, 9.869, 8.664], [7.494, 3.053, 8.439], [2.432, 6.517, 0.515], [4.079, 3.995, 3.245], [6.796, 7.693, 10.098], [9.978, 4.568, 5.851], [5.841, 0.726, 4.583], [4.076, 6.941, 8.38], [9.834, 9.453, 3.106], [7.236, 3.57, 4.787], [3.06, 4.586, 6.492], [5.213, 1.92, 7.538], [0.369, 7.496, 5.045], [2.103, 1.515, 6.279], [0.168, 2.898, 8.817], [6.578, 5.562, 7.059], [3.009, 1.092, 3.319], [6.182, 8.9, 6.787], [3.832, 7.681, 3.366], [0.559, 0.603, 0.647], [9.348, 5.573, 2.643], [9.098, 1.202, 6.009], [3.863, 9.538, 0.989]]}}, "structure_relaxed_by_dft": {"cubic_cell_side_angstrom": 10.354, "positions_angstrom": {"Al": [[5.149, 2.216, 0.409], [6.048, 5.973, 2.804], [0.17, 2.064, 3.684], [5.281, 4.939, 0.129], [2.736, 0.851, 8.939], [9.783, 7.926, 0.243], [7.385, 7.96, 4.184], [2.961, 9.07, 6.171], [1.356, 3.558, 1.57], [8.869, 5.08, 9.797]], "O": [[9.855, 6.955, 1.827], [6.828, 1.654, 0.778], [2.198, 10.296, 10.329], [0.066, 5.662, 4.377], [0.961, 2.482, 0.264], [1.738, 2.133, 8.263], [7.653, 3.196, 3.01], [10.101, 6.347, 6.805], [6.589, 9.393, 5.011], [1.587, 5.249, 1.41], [3.147, 7.711, 4.941], [2.432, 6.287, 7.674], [5.703, 7.582, 3.515], [0.127, 4.682, 9.114], [6.83, 7.229, 6.188], [3.728, 5.567, 9.906], [5.835, 4.565, 4.035], [6.847, 1.393, 8.382], [1.197, 4.046, 6.573], [9.586, 0.604, 4.232], [4.446, 8.347, 7.042], [6.303, 0.42, 2.917], [6.889, 8.886, 8.508], [1.149, 0.881, 2.512], [1.717, 2.146, 4.581], [5.293, 0.464, 6.522], [5.938, 6.57, 8.82], [8.011, 4.934, 5.763], [4.703, 5.467, 7.008], [8.47, 6.818, 9.981], [4.964, 3.72, 1.432], [1.005, 7.171, 9.908], [9.155, 2.724, 7.405], [3.148, 4.653, 4.769], [3.803, 9.624, 2.931], [9.849, 0.776, 9.406], [0.97, 8.523, 3.742], [6.327, 3.449, 6.837], [4.513, 2.068, 3.999], [3.735, 8.186, 9.641], [2.935, 0.158, 5.054], [5.757, 9.138, 0.784], [0.414, 0.862, 6.489], [4.133, 5.82, 2.672], [8.717, 3.099, 9.868], [8.31, 10.176, 6.878], [2.935, 7.889, 1.639], [8.183, 9.144, 0.145], [3.655, 2.807, 6.744], [7.222, 1.738, 5.187], [9.866, 8.554, 8.671], [6.166, 6.237, 0.993], [4.09, 1.011, 1.352], [9.039, 0.992, 1.677], [5.88, 3.57, 9.515], [10.222, 3.383, 2.501], [8.543, 4.726, 1.171], [9.469, 3.02, 4.923], [0.102, 9.256, 1.255], [8.091, 8.981, 2.737], [7.773, 6.267, 3.367], [2.72, 2.983, 2.486], [2.786, 0.016, 7.43], [1.277, 8.377, 6.545], [4.339, 1.533, 9.22], [7.822, 4.991, 8.337], [9.108, 8.224, 4.805]], "Ti": [[8.326, 2.723, 1.439], [0.793, 7.235, 7.94], [7.277, 10.265, 1.514], [8.657, 9.87, 8.673], [7.508, 3.05, 8.433], [2.433, 6.516, 0.523], [4.08, 4.002, 3.238], [6.797, 7.701, 10.116], [9.974, 4.58, 5.879], [5.842, 0.729, 4.584], [4.084, 6.958, 8.396], [9.877, 9.464, 3.127], [7.249, 3.578, 4.768], [3.059, 4.603, 6.493], [5.208, 1.944, 7.541], [0.325, 7.484, 5.073], [2.11, 1.509, 6.282], [0.169, 2.894, 8.858], [6.581, 5.58, 7.067], [3.007, 1.089, 3.318], [6.191, 8.937, 6.794], [3.853, 7.7, 3.363], [0.55, 0.587, 0.657], [9.341, 5.552, 2.645], [9.111, 1.222, 6.016], [3.879, 9.539, 0.974]]}}, "run_times": ["melt and quench on the learned potential PET-MAD-S 1.6 (with VASP's single points, to correct its pressure), 6 runs (98 to 103 atoms): 7,047 to 8,374 s each on 4 vCPUs (AMD EPYC).", "r²SCAN+rVV10 relaxation in VASP, 6 runs (98 to 103 atoms): 592 to 7,464 s each on 16 vCPUs (AMD EPYC, Intel Xeon).", "r²SCAN response to a field in VASP, 4 runs (98 to 103 atoms): 1,098 to 1,716 s each on 16 vCPUs (AMD EPYC).", "r²SCAN+rVV10 force constants in VASP, 4 runs (98 to 103 atoms): 522 to 2,544 s each on 16 vCPUs (AMD EPYC, Intel Xeon).", "r²SCAN+rVV10 elastic constants in VASP, 5 runs (98 to 103 atoms): 2,195 to 3,180 s each on 16 vCPUs (AMD EPYC).", "HSE06 levels in VASP, 4 runs (98 to 103 atoms): 186 to 280 s each on 16 vCPUs (AMD EPYC).", "r²SCAN optical spectrum in VASP, 4 runs (98 to 103 atoms): 515 to 836 s each on 16 vCPUs (AMD EPYC)."]}